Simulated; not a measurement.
{"formula": "Li5OsO5", "space_group": "C2/m", "property": "magnetic ground state among collinear orders", "method": {"name": "r²SCAN", "program": "dft", "known_error": "On insulators without a U in our tests, it told rightly whether a magnet has a net moment or is an antiferromagnet in 124 of 135, missed measured ordered moments by 0.4 μB on average, and gave an order to 9 of 22 that really have none. Its competing phases and elements may have used any of our builds. Put on one zero, their energies agreed within 0.13 meV per atom in nine of ten, but about one magnetic run in fifty ended in another state."}, "notes": ["The moments are spins alone, and a site's is that within a sphere whose radius is about 0.4 of its atom's shortest bond. That holds only a third to three quarters of a 4d or 5d ion's spin.", "A label such as O2 counts that element's sites, in the structure's order.", "The values with spin–orbit coupling rest on a further run, with no atom moved and the spins started along c. All the others leave it out.", "With spin–orbit coupling a gap in r²SCAN is usually too narrow, so it needn't be nearer the real one than the gap without.", "The magnetic orders were compared without spin–orbit coupling, which is strong on Os, and can change which is lowest."], "caution": "Some of these results are doubtful; see the notes after them.", "values": {"magnetic_order": "antiferromagnetic", "kind_of_order_is_decided_in_this_method": true, "net_moment_μB_per_formula_unit": 0.0, "site_moments_μB": {"Os": [1.22, -1.22], "O2": [0.1, -0.1], "O3": [0.12, -0.12]}, "with_spin_orbit": {"sizes_of_spin_moments_μB": {"Os": 1.18}}, "without_it_on_the_same_k_points": {"sizes_of_spin_moments_μB": {"Os": 1.22}}, "list_of_orders_from_another_structure_or_filling": [{"order": "the ground state's order (spins opposed in all of the Os–Os pairs at 3.79 Å, half at 5.23 Å and all at 5.81 Å)", "energy_meV_per_magnetic_atom": -329}, {"order": "spins opposed in all of the Os–Os pairs at 3.79 Å, half at 5.23 Å and none at 5.81 Å", "energy_meV_per_magnetic_atom": -321}, {"order": "spins opposed in none of the Os–Os pairs at 3.79 Å, none at 5.23 Å and all at 5.81 Å (0.6 μB on Os)", "energy_meV_per_magnetic_atom": -12.7}, {"order": "spins opposed in none of the Os–Os pairs at 3.79 Å, all at 5.23 Å and all at 5.81 Å (0.6 μB on Os)", "energy_meV_per_magnetic_atom": -10.8}, {"order": "parallel spins (0.7 μB on Os)", "energy_meV_per_magnetic_atom": 0}]}, "structure": {"cell": {"a": 9.688, "b": 3.847, "c": 5.792, "beta": 108.29}, "sites": [["Li", "2a", 0, 0, 0], ["Li", "4i", 0.2862, 0, 0.1522], ["Li", "4i", 0.305, 0, 0.6403], ["Os", "2c", 0, 0, 0.5], ["O", "2d", 0, 0.5, 0.5], ["O", "4i", 0.1457, 0, 0.3257], ["O", "4i", 0.1539, 0, 0.8191]], "relaxed_in": "r²SCAN", "starting_structure": "a calculated one, made by putting other elements into a structure from the Materials Project or the Crystallography Open Database and relaxing it with the learned potential PET-OMat"}, "ground_state": {"method": "r²SCAN", "program": "dft", "energy_above_hull_meV_per_atom": 0}, "notes_on_the_results": {"notes": ["By their coarse meshes of k-points, the list's energies can be several meV off.", "The runs in the list of orders had another structure, spin state or filling of the orbitals than the ground state, so their energies don't measure the coupling of its spins.", "Spins are opposed in all of the Os–Os pairs at 3.85 Å and in half at 5.21 Å. The spins form alternating (1 1 −1) layers, 3.2 Å apart. The pairs that O bridges at over 140° are Os–O–Os at 3.85 Å (180°), all opposed.", "This is the lowest state found from nine collinear starts. The list's distances and energies, per Os, are from rougher runs with fewer k-points, on the structure to which parallel spins first relaxed. With the two compared states relaxed and with the full k-points, this state lies 248 meV per Os below parallel spins. The list leaves out further states, from −1.9 up. In the list, the states at −12.7, −10.8 and 0 are metals.", "Parallel spins gain 101 meV per Os when they are relaxed from the opposed order's symmetrised structure and larger moments. That shifts atoms by up to 0.07 Å, and the gain includes any tilts or other moves that come with it. The comparison of the orders is with that state.", "Without a U, the gap in r²SCAN of a compound with moments on an open d shell can be several times too narrow."]}}